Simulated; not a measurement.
{"formula": "MgZn4", "space_group": "Cmcm", "property": "plasma frequency and Fermi velocity", "method": {"name": "r²SCAN", "program": "The DFT code and BoltzTraP2 26.3.1", "known_error": "In our tests on 28 metals, its plasma frequencies missed the measured ones by 13% in the median and were mostly too high, most of all in the magnets Fe and FeSn, at 1.7 and 2.6 times the measured."}, "notes": ["BoltzTraP2 interpolated the bands from 4232 irreducible k-points. The sums over the Fermi surface are at 300 K, without spin–orbit coupling. The plasma frequency is Drude's, unscreened. All electrons are taken to have one mean free path λ, which isn't calculated. Correlations that make electrons heavier are left out."], "values": {"plasma_frequency_eV": 7.12, "rms_fermi_velocity_1e5_m_per_s": 11.7, "resistivity_times_mean_free_path_1e-16_ohm_m2": 11.9, "lowest_plasma_frequency_eV": 5.69, "highest_plasma_frequency_eV": 7.85, "resistivity_times_mean_free_path_along_best_axis_1e-16_ohm_m2": 10.2, "resistivity_times_mean_free_path_along_worst_axis_1e-16_ohm_m2": 17.4}, "structure": {"cell": {"a": 4.244, "b": 12.749, "c": 5.769}, "sites": [["Mg", "4c", 0, 0.4018, 0.25], ["Zn", "4a", 0, 0, 0], ["Zn", "4c", 0, 0.6232, 0.25], ["Zn", "8f", 0, 0.1971, 0.0069]], "relaxed_in": "r²SCAN", "starting_structure": "a calculated one from the Alexandria database"}, "ground_state": {"method": "r²SCAN", "program": "dft", "energy_above_hull_meV_per_atom": 80, "magnetic_order": "none"}, "notes_on_the_results": {"notes": ["The plasma frequency is 7.85 eV along c, 7.63 along a and 5.69 along b, with a root mean square of 7.12. On their own k-mesh, these sums have 0.22 states per eV and atom at the Fermi level.", "The resistivity times λ is 10.2 × 10⁻¹⁶ Ω m² along c, 10.5 along a and 17.4 along b, with a harmonic mean of 11.9."]}, "run_times": {"this_property": ["r²SCAN single point with band energies, 13 runs (10 atoms, 270 k-points): from 9 s (bands at 99 k-points) to 30 s (bands at 1,058 k-points) on 16 vCPUs, summing to 3.4 min.", "BoltzTraP2, band interpolation and Boltzmann transport, 4 runs (10 atoms): from 15 s (8 bands, 564 irreducible k-points) to 25 s (8 bands, 1,567 irreducible k-points) on 4 vCPUs (AMD EPYC), summing to 72 s.", "BoltzTraP2, band interpolation and Boltzmann transport (10 atoms, 8 bands, 4,232 irreducible k-points): 88 s on 32 vCPUs (AMD EPYC).", "Together these used 1.8 vCPU-hours."]}}